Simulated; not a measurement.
{"formula": "MgIn2Te4", "space_group": "I-4", "property": "Seebeck coefficient against doping and temperature", "of": {"carriers": "holes"}, "method": {"name": "Boltzmann equation at a constant relaxation time, on r²SCAN's bands with spin–orbit coupling and without rVV10", "program": "The DFT code and BoltzTraP2 26.3.1", "known_error": "In our only tests with gaps over 1 eV in r²SCAN, on three oxides and TiCoSb, whose gaps reach 2.2 eV, it fell short of all 14 measured coefficients, typically by a third."}, "notes": ["BoltzTraP2 interpolated the bands from 215 k-points that symmetry leaves distinct, and misses further points near the edges by about 1 meV.", "Each mass is that of one parabolic band with as many holes and the same conductivity or Seebeck coefficient.", "The values without an axis are for grains of all orientations side by side.", "While one sign of carrier conducts, the coefficient depends on how the relaxation time changes with energy, and not on its length. The second set of values has scattering in proportion to the density of states, which in doped crystals missed measurements by more, nearly always falling short, and sometimes had the wrong sign.", "The highest power factor is sought among the dopings of 10¹⁷ to 10²¹ per cm³ that give the coefficient the carriers' own sign, and leave the Fermi level within 0.5 eV of the gap.", "Doping only moves the Fermi level in the static crystal's bands, which is crude at 10²¹ per cm³. Phonon drag and polarons are left out, and whether the crystal can be so doped or so heated isn't calculated.", "The remaining notes are on the crystal's structure and ground state.", "The gap in r²SCAN+rVV10 is typically 20 to 30% too narrow, by our tests.", "With spin–orbit coupling a gap in r²SCAN+rVV10 is usually too narrow, so it needn't be nearer the real one than the gap without."], "values": {"net_doping_per_cm3": [1e+18, 1e+19, 1e+20, 1e+21], "seebeck_coefficient_microvolt_per_K": {"300 K": [497, 305, 135, 40], "600 K": [601, 403, 215, 77], "900 K": [660, 462, 269, 108]}, "seebeck_coefficient_with_scattering_by_density_of_states_microvolt_per_K": {"300 K": [397, 216, 87, 12], "600 K": [523, 328, 152, 28], "900 K": [585, 388, 199, 46]}, "seebeck_coefficient_by_axis_microvolt_per_K": {"a": {"300 K": [494, 302, 134, 39], "600 K": [600, 402, 215, 76], "900 K": [658, 461, 268, 105]}, "c": {"300 K": [504, 310, 135, 40], "600 K": [602, 405, 216, 80], "900 K": [663, 465, 272, 114]}}, "conductivity_over_relaxation_time_1e18_per_ohm_m_s": {"300 K": [0.04, 0.39, 3.9, 32], "600 K": [0.037, 0.37, 3.6, 30], "900 K": [0.034, 0.34, 3.4, 28]}, "conductivity_over_relaxation_time_by_axis_1e18_per_ohm_m_s": {"a": {"300 K": [0.04, 0.4, 3.8, 31], "600 K": [0.037, 0.37, 3.6, 30], "900 K": [0.034, 0.34, 3.3, 28]}, "c": {"300 K": [0.039, 0.39, 3.9, 32], "600 K": [0.037, 0.37, 3.7, 31], "900 K": [0.035, 0.35, 3.4, 29]}}, "undoped_seebeck_coefficient_microvolt_per_K": {"900 K": -208}, "undoped_seebeck_coefficient_with_scattering_by_density_of_states_microvolt_per_K": {"900 K": -599}, "undoped_seebeck_coefficient_by_axis_microvolt_per_K": {"a": {"900 K": -318}, "c": {"900 K": 132}}, "undoped_conductivity_over_relaxation_time_1e18_per_ohm_m_s": {"900 K": 0.00067}, "undoped_conductivity_over_relaxation_time_by_axis_1e18_per_ohm_m_s": {"a": {"900 K": 0.00076}, "c": {"900 K": 0.00049}}, "undoped_carriers_of_each_sign_per_cm3": {"900 K": 7800000000000000.0}, "fermi_level_below_the_valence_band_top_eV": {"300 K": [-0.07, -0.01, 0.08, 0.29], "600 K": [-0.22, -0.09, 0.04, 0.28], "900 K": [-0.39, -0.21, -0.01, 0.26]}, "conductivity_mass_in_electron_masses": {"300 K": [0.71, 0.71, 0.73, 0.89], "600 K": [0.76, 0.76, 0.77, 0.92], "900 K": [0.82, 0.82, 0.84, 0.99]}, "seebeck_mass_in_electron_masses": {"300 K": [1.0, 1.1, 1.1, 1.3], "600 K": [1.1, 1.2, 1.2, 1.3], "900 K": [1.2, 1.2, 1.2, 1.3]}, "highest_power_factor_over_relaxation_time_1e10_W_per_m_K2_s": {"300 K": 7.0, "600 K": 20, "900 K": 35}, "doping_at_that_power_factor_per_cm3": {"300 K": 1e+20, "600 K": 4e+20, "900 K": 6e+20}, "seebeck_coefficient_at_that_power_factor_microvolt_per_K": {"300 K": 125, "600 K": 128, "900 K": 142}, "gap_of_these_bands_eV": 1.46}, "structure": {"cell": {"a": 6.28, "c": 12.486}, "sites": [["Mg", "2a", 0, 0, 0], ["In", "2b", 0, 0, 0.5], ["In", "2c", 0, 0.5, 0.25], ["Te", "8g", 0.2273, 0.273, 0.6359]], "relaxed_in": "r²SCAN+rVV10", "starting_structure": "a calculated one from the Materials Project"}, "ground_state": {"method": "r²SCAN+rVV10", "program": "dft", "energy_above_hull_meV_per_atom": 0, "magnetic_order": "none"}, "notes_on_the_results": {"notes": ["The bands have a gap of 1.46 eV, against a gap of 1.73 eV without spin–orbit coupling.", "Within 0.3 eV of their top, the valence bands have maxima at Γ (one valley) and at Γ (one valley, 0.04 eV lower).", "The undoped values hang on the gap, and the coefficient above all on the assumption that electrons and holes have the same relaxation time. At 900 K they hold only for a perfect crystal, since a real one's defects can outnumber so few carriers. At 300 and 600 K the gap is too wide for the sums to give them."]}, "run_times": {"this_property": ["r²SCAN single point, 2 runs (7 atoms): 8 s (36 k-points) and 12 s (144 k-points) on 4 vCPUs (AMD EPYC).", "r²SCAN single point with band energies, 2 runs (7 atoms, 36 k-points): 11 s (bands at 13 k-points) and 16 s (bands at 49 k-points) on 4 vCPUs (AMD EPYC).", "r²SCAN+SOC single point with band energies, 3 runs (7 atoms, 36 k-points): from 13 s (bands at 26 k-points) to 39 s (bands at 115 k-points) on 16 vCPUs (AMD EPYC), summing to 80 s.", "r²SCAN+SOC single point with band energies (7 atoms, 36 k-points, bands at 3 k-points): 15 s on 4 vCPUs (AMD EPYC).", "BoltzTraP2, band interpolation and Boltzmann transport (7 atoms, 16 bands, 215 irreducible k-points): 11 s on 4 vCPUs (AMD EPYC).", "BoltzTraP2, band interpolation and search for valleys (7 atoms, 16 bands, 215 irreducible k-points): 7 s on 4 vCPUs (AMD EPYC).", "Together these used 27 vCPU-minutes."]}}